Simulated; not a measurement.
{"formula": "Sr2Pd5In4", "space_group": "Fmmm", "property": "plasma frequency and Fermi velocity", "method": {"name": "r²SCAN", "program": "The DFT code and BoltzTraP2 26.3.1", "known_error": "In our tests on 28 metals, its plasma frequencies missed the measured ones by 13% in the median and were mostly too high, most of all in the magnets Fe and FeSn, at 1.7 and 2.6 times the measured."}, "notes": ["BoltzTraP2 interpolated the bands from 965 irreducible k-points. The sums over the Fermi surface are at 300 K, without spin–orbit coupling. The plasma frequency is Drude's, unscreened. All electrons are taken to have one mean free path λ, which isn't calculated. Correlations that make electrons heavier are left out."], "values": {"plasma_frequency_eV": 3.26, "rms_fermi_velocity_1e5_m_per_s": 5.1, "resistivity_times_mean_free_path_1e-16_ohm_m2": 25.7, "lowest_plasma_frequency_eV": 2.7, "highest_plasma_frequency_eV": 4.08, "resistivity_times_mean_free_path_along_best_axis_1e-16_ohm_m2": 18.7, "resistivity_times_mean_free_path_along_worst_axis_1e-16_ohm_m2": 32.6}, "structure": {"cell": {"a": 6, "b": 10.127, "c": 16.483}, "sites": [["Sr", "8i", 0, 0, 0.3722], ["Pd", "4a", 0, 0, 0], ["Pd", "8e", 0.25, 0.25, 0], ["Pd", "8f", 0.25, 0.25, 0.25], ["In", "16m", 0, 0.1612, 0.1283]], "relaxed_in": "r²SCAN", "starting_structure": "a calculated one from the Alexandria database"}, "ground_state": {"method": "r²SCAN", "program": "dft", "energy_above_hull_meV_per_atom": 62, "magnetic_order": "none"}, "notes_on_the_results": {"notes": ["The plasma frequency is 4.08 eV along c, 2.84 along b and 2.70 along a, with a root mean square of 3.26. On their own k-mesh, these sums have 0.36 states per eV and atom at the Fermi level.", "The resistivity times λ is 18.7 × 10⁻¹⁶ Ω m² along c, 30.6 along b and 32.6 along a, with a harmonic mean of 25.7."]}, "run_times": {"this_property": ["r²SCAN single point with band energies, 7 runs (11 atoms, 192 k-points): from 11 s (bands at 66 k-points) to 40 s (bands at 965 k-points) on 16 vCPUs (AMD EPYC), summing to 3.3 min.", "BoltzTraP2, band interpolation and Boltzmann transport, 4 runs (11 atoms, 6 bands): from 3 s (66 irreducible k-points) to 8 s (965 irreducible k-points) on 4 vCPUs (AMD EPYC), summing to 20 s.", "Together these used 54 vCPU-minutes."]}}